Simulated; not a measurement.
{"material": "amorphous Ga₀.₆Mg₀.₄O₁.₁₁N₀.₁₂ on GaN", "family": "amorphous insulators on GaN and silicon carbide", "design": {"channel": "GaN", "host": "Ga", "guest": "Mg", "share": 0.4, "nitrogen": 0.1}, "what": "one cell of amorphous Ga₀.₆Mg₀.₄O₁.₁₁N₀.₁₂", "formula": "Ga35Mg23N7O65", "method": "Quenched from the melt with the learned potential PET-MAD, which also gave the vibrations, and relaxed with its cell in r²SCAN (our DFT code). The gap with vibrations is from one snapshot, so its difference from the gap at rest is noisy. A gap is at Γ. It passes over one filled level for every 20 anions, and up to as many empty ones that are spread over fewer than ten atoms. The optical permittivity is from r²SCAN in VASP.", "check_against_measurements": {"summary": "Barriers for holes were compared with 18 photoemission values from three groups, mostly of simple oxides on GaN. A change of insulator within one group's values was 0.63 eV off, against 1.03 eV for predicting no change, but among the metal oxides alone it was hardly better than predicting no change. Barriers for electrons failed the same check (1.6 eV off, no better than no change), and oxynitrides, the interface's own dipole and the other properties are unchecked.", "properties": {"barrier for holes": {"bar": "missed, with an error in a change of 0.63 eV, where 0.5 was allowed and predicting no change gives 1.03", "least_change_taken_as_resolved": "0.65 eV"}}, "failed": {"barrier for electrons": "an error in a change of 1.63 eV, against a bar of 0.50 and 1.60 for predicting no change"}}, "known_limit": "Against 12 measured cases on GaN and SiC, ten of this method's conduction edges were within about 0.8 eV, as often high as low. MgO's was about 3 eV too low, and that of an oxide of Al and Ti 1.5 eV too high. So a change in the barrier for electrons between insulators was no better than predicting none.", "caveats": ["By our own rule, a cell is partly crystallised if its cations' strongest Bragg peak is over half a perfect crystal's. Glassy ones have 0.15 to 0.4 of it, and some lie between.", "The hybrid's gaps of these glasses can miss those of real films by about 2 eV either way. Silica's is 9.9 eV against a measured 8.9 (Afanas'ev and Stesmans, 2000), and MgO's barriers on GaN are 2.3 eV for holes and 0.1 for electrons, against a measured 1.2 and 2.8 (Supardan and colleagues, 2019)."], "quench_ps": 14.4, "partly_crystallised": false, "density_g_cm3": 4.36, "optical_permittivity_zz": 3.433, "gap_ev": {"r2scan": 2.705, "hse06": 3.752, "dielectric_dependent_pbe0": 4.863, "dielectric_dependent_pbe0_with_vibrations": 4.661}, "cations": {"Ga": {"anions_around": 4.229, "median_bond_angstrom": 1.891}, "Mg": {"anions_around": 4.696, "median_bond_angstrom": 2.053}}, "largest_force_left_ev_angstrom": 0.034, "structure_from_learned_potential": {"lattice_angstrom": [[11.655, 0.0, 0.0], [0.0, 11.655, 0.0], [0.0, 0.0, 11.655]], "sites_fractional": [["Mg", 0.8662, 0.6859, 0.7048], ["O", 0.2727, 0.549, 0.8831], ["O", 0.7666, 0.2166, 0.2811], ["Ga", 0.344, 0.8625, 0.3425], ["Ga", 0.302, 0.8669, 0.8448], ["Ga", 0.6367, 0.6734, 0.3209], ["O", 0.5236, 0.3401, 0.5089], ["O", 0.4755, 0.4002, 0.292], ["Mg", 0.8393, 0.5494, 0.4919], ["O", 0.3827, 0.9838, 0.0593], ["O", 0.1417, 0.7799, 0.5793], ["Ga", 0.0467, 0.4945, 0.1339], ["N", 0.3621, 0.8109, 0.709], ["O", 0.9363, 0.3839, 0.6271], ["Mg", 0.8883, 0.9391, 0.5984], ["O", 0.8724, 0.1421, 0.0275], ["O", 0.9837, 0.334, 0.188], ["O", 0.7681, 0.562, 0.6527], ["Ga", 0.1343, 0.4883, 0.3849], ["O", 0.5122, 0.6166, 0.6171], ["N", 0.0011, 0.8042, 0.3366], ["O", 0.2176, 0.9561, 0.3682], ["Ga", 0.2658, 0.3972, 0.8124], ["N", 0.1562, 0.7846, 0.8468], ["Mg", 0.2618, 0.6572, 0.512], ["Mg", 0.3825, 0.5848, 0.7345], ["O", 0.873, 0.1759, 0.7744], ["Ga", 0.2703, 0.8854, 0.5916], ["O", 0.6416, 0.438, 0.7876], ["O", 0.0843, 0.1939, 0.8642], ["Ga", 0.6714, 0.881, 0.1399], ["O", 0.2899, 0.5266, 0.4145], ["Ga", 0.0979, 0.2519, 0.26], ["Ga", 0.4692, 0.1862, 0.5112], ["Mg", 0.8609, 0.0975, 0.3564], ["Mg", 0.1082, 0.7407, 0.191], ["N", 0.6373, 0.0429, 0.126], ["Ga", 0.7422, 0.1743, 0.1282], ["Ga", 0.7959, 0.1683, 0.6406], ["O", 0.9258, 0.0135, 0.2294], ["Mg", 0.5357, 0.3295, 0.6892], ["Ga", 0.7848, 0.6226, 0.1034], ["Ga", 0.1458, 0.2694, 0.9876], ["O", 0.5328, 0.4105, 0.0299], ["Mg", 0.8263, 0.3854, 0.2367], ["O", 0.0806, 0.1197, 0.3545], ["O", 0.1232, 0.1531, 0.099], ["O", 0.6899, 0.8238, 0.284], ["Ga", 0.8355, 0.8132, 0.3626], ["O", 0.8074, 0.9539, 0.4378], ["O", 0.8118, 0.4018, 0.4111], ["N", 0.0345, 0.5653, 0.4914], ["O", 0.7105, 0.2962, 0.6245], ["Ga", 0.6558, 0.9851, 0.4952], ["O", 0.504, 0.1639, 0.9245], ["Ga", 0.0187, 0.863, 0.8455], ["Mg", 0.4234, 0.522, 0.9612], ["Ga", 0.621, 0.5965, 0.743], ["Mg", 0.9078, 0.3143, 0.0112], ["Ga", 0.2109, 0.0947, 0.4477], ["Ga", 0.8748, 0.0609, 0.8796], ["Ga", 0.0689, 0.9522, 0.2941], ["O", 0.7861, 0.7853, 0.0736], ["O", 0.2635, 0.0209, 0.8565], ["Mg", 0.2251, 0.0215, 0.039], ["Ga", 0.2074, 0.6711, 0.9577], ["O", 0.2307, 0.3282, 0.2283], ["O", 0.2915, 0.3128, 0.9497], ["O", 0.7734, 0.668, 0.4004], ["O", 0.7539, 0.3293, 0.0799], ["Mg", 0.4214, 0.087, 0.8006], ["Ga", 0.5259, 0.028, 0.9975], ["O", 0.5995, 0.8679, 0.5836], ["O", 0.7611, 0.9516, 0.8752], ["O", 0.7375, 0.0241, 0.6372], ["Mg", 0.4404, 0.2688, 0.0303], ["Ga", 0.9349, 0.3232, 0.479], ["Ga", 0.5225, 0.4905, 0.1695], ["Mg", 0.4616, 0.4857, 0.4449], ["O", 0.7797, 0.5772, 0.9555], ["O", 0.9952, 0.9688, 0.7279], ["O", 0.9017, 0.7762, 0.5731], ["O", 0.4631, 0.9221, 0.2619], ["Mg", 0.6761, 0.2866, 0.433], ["O", 0.5023, 0.6188, 0.8517], ["O", 0.8865, 0.1737, 0.5066], ["Ga", 0.3676, 0.2835, 0.2843], ["O", 0.8963, 0.5383, 0.1734], ["Ga", 0.0229, 0.7295, 0.4806], ["O", 0.1174, 0.9235, 0.14], ["O", 0.339, 0.7709, 0.9762], ["Mg", 0.646, 0.9239, 0.7454], ["Mg", 0.9485, 0.5526, 0.9023], ["O", 0.6618, 0.5713, 0.1938], ["O", 0.4034, 0.4152, 0.7472], ["Mg", 0.9943, 0.2998, 0.7736], ["O", 0.4951, 0.626, 0.3518], ["Ga", 0.7756, 0.7948, 0.9149], ["O", 0.0799, 0.6416, 0.0449], ["N", 0.5802, 0.1058, 0.4171], ["Ga", 0.1436, 0.6934, 0.7181], ["O", 0.5515, 0.8091, 0.0639], ["O", 0.3332, 0.1942, 0.4211], ["Ga", 0.53, 0.0694, 0.2597], ["Mg", 0.5145, 0.7744, 0.9007], ["O", 0.9111, 0.7485, 0.8543], ["N", 0.3582, 0.7988, 0.4829], ["O", 0.4689, 0.1653, 0.6644], ["O", 0.6759, 0.7519, 0.7952], ["O", 0.0763, 0.3401, 0.4087], ["O", 0.9939, 0.9769, 0.9505], ["O", 0.0558, 0.4084, 0.9939], ["O", 0.1401, 0.5639, 0.2443], ["Ga", 0.4766, 0.7724, 0.5899], ["Ga", 0.7862, 0.4121, 0.7156], ["O", 0.0145, 0.5948, 0.7433], ["Ga", 0.4018, 0.8361, 0.1176], ["Ga", 0.0751, 0.4896, 0.6352], ["O", 0.3999, 0.5736, 0.1177], ["Ga", 0.9957, 0.0434, 0.0935], ["O", 0.8746, 0.3964, 0.8525], ["O", 0.5151, 0.9432, 0.8566], ["O", 0.1396, 0.3728, 0.7225], ["Mg", 0.1333, 0.0714, 0.7564], ["O", 0.2918, 0.7669, 0.2209], ["O", 0.2135, 0.0378, 0.5973], ["Mg", 0.3282, 0.6011, 0.2613], ["O", 0.2315, 0.5795, 0.6542], ["Mg", 0.6863, 0.4271, 0.9533], ["O", 0.445, 0.1862, 0.1875]]}, "structure_after_r2scan": {"lattice_angstrom": [[11.6, -0.181, 0.053], [-0.181, 11.528, 0.12], [0.053, 0.12, 11.788]], "sites_fractional": [["Mg", 0.8659, 0.689, 0.7027], ["O", 0.2682, 0.5472, 0.8796], ["O", 0.7713, 0.2132, 0.2817], ["Ga", 0.3429, 0.8639, 0.3399], ["Ga", 0.3099, 0.8689, 0.8429], ["Ga", 0.6345, 0.6746, 0.3227], ["O", 0.5263, 0.3409, 0.5064], ["O", 0.4695, 0.4053, 0.2918], ["Mg", 0.8366, 0.5493, 0.4931], ["O", 0.3829, 0.9836, 0.0586], ["O", 0.1415, 0.7843, 0.5775], ["Ga", 0.0472, 0.4906, 0.1319], ["N", 0.3586, 0.8082, 0.7063], ["O", 0.9341, 0.3836, 0.6307], ["Mg", 0.893, 0.9452, 0.5966], ["O", 0.8735, 0.1425, 0.0284], ["O", 0.9847, 0.3325, 0.1907], ["O", 0.7675, 0.5622, 0.6527], ["Ga", 0.129, 0.4938, 0.3859], ["O", 0.5106, 0.6173, 0.6191], ["N", 0.0008, 0.8023, 0.3364], ["O", 0.2196, 0.9619, 0.3569], ["Ga", 0.2628, 0.3933, 0.8091], ["N", 0.1576, 0.7879, 0.8464], ["Mg", 0.2607, 0.6607, 0.5097], ["Mg", 0.3797, 0.5848, 0.7344], ["O", 0.8697, 0.1762, 0.7814], ["Ga", 0.2732, 0.8893, 0.5911], ["O", 0.6394, 0.4362, 0.7904], ["O", 0.0909, 0.1965, 0.8623], ["Ga", 0.6762, 0.8817, 0.139], ["O", 0.2852, 0.5292, 0.4151], ["Ga", 0.097, 0.2545, 0.2653], ["Ga", 0.4686, 0.1844, 0.5101], ["Mg", 0.8724, 0.0993, 0.3568], ["Mg", 0.1064, 0.7379, 0.1884], ["N", 0.6389, 0.0425, 0.1252], ["Ga", 0.745, 0.1735, 0.1307], ["Ga", 0.7965, 0.1692, 0.6468], ["O", 0.9265, 0.0119, 0.2272], ["Mg", 0.5343, 0.3298, 0.6857], ["Ga", 0.786, 0.6228, 0.1085], ["Ga", 0.1485, 0.2684, 0.989], ["O", 0.5319, 0.4108, 0.0317], ["Mg", 0.8281, 0.3824, 0.2394], ["O", 0.0744, 0.1183, 0.3576], ["O", 0.1259, 0.1477, 0.0952], ["O", 0.6928, 0.8258, 0.2831], ["Ga", 0.8358, 0.815, 0.3644], ["O", 0.8101, 0.9558, 0.4385], ["O", 0.8134, 0.4004, 0.4127], ["N", 0.0321, 0.5674, 0.4922], ["O", 0.7091, 0.2949, 0.6298], ["Ga", 0.6598, 0.9871, 0.4976], ["O", 0.511, 0.1641, 0.9238], ["Ga", 0.0206, 0.8661, 0.8435], ["Mg", 0.4139, 0.5135, 0.9637], ["Ga", 0.617, 0.595, 0.7432], ["Mg", 0.9063, 0.3164, 0.0101], ["Ga", 0.2085, 0.0934, 0.4441], ["Ga", 0.8672, 0.0592, 0.8865], ["Ga", 0.0694, 0.9496, 0.2879], ["O", 0.7889, 0.7858, 0.0748], ["O", 0.2668, 0.0227, 0.8543], ["Mg", 0.2256, 0.018, 0.0345], ["Ga", 0.2063, 0.6702, 0.9533], ["O", 0.2337, 0.3214, 0.2232], ["O", 0.297, 0.3164, 0.9505], ["O", 0.7696, 0.6673, 0.4028], ["O", 0.7545, 0.3306, 0.0812], ["Mg", 0.4261, 0.0892, 0.8021], ["Ga", 0.5295, 0.0248, 0.9968], ["O", 0.6014, 0.867, 0.5861], ["O", 0.7536, 0.9458, 0.8814], ["O", 0.7407, 0.0217, 0.6399], ["Mg", 0.4438, 0.2629, 0.0306], ["Ga", 0.935, 0.3255, 0.4842], ["Ga", 0.5217, 0.4913, 0.1668], ["Mg", 0.4562, 0.4842, 0.4439], ["O", 0.7762, 0.5851, 0.9596], ["O", 0.0006, 0.971, 0.7245], ["O", 0.9009, 0.7806, 0.5708], ["O", 0.4657, 0.9202, 0.2588], ["Mg", 0.6785, 0.2827, 0.4367], ["O", 0.498, 0.613, 0.8533], ["O", 0.8851, 0.1735, 0.5109], ["Ga", 0.369, 0.2795, 0.2821], ["O", 0.8969, 0.5358, 0.1716], ["Ga", 0.0223, 0.733, 0.4816], ["O", 0.1153, 0.9173, 0.1355], ["O", 0.3405, 0.7695, 0.9752], ["Mg", 0.6455, 0.9187, 0.7473], ["Mg", 0.9466, 0.5654, 0.9014], ["O", 0.6601, 0.5731, 0.1979], ["O", 0.3991, 0.4125, 0.7386], ["Mg", 0.9931, 0.302, 0.7786], ["O", 0.4901, 0.631, 0.3551], ["Ga", 0.7738, 0.7843, 0.9171], ["O", 0.0775, 0.6387, 0.0415], ["N", 0.5807, 0.1052, 0.4185], ["Ga", 0.1481, 0.6999, 0.7172], ["O", 0.5534, 0.8104, 0.0643], ["O", 0.3335, 0.1953, 0.4203], ["Ga", 0.5352, 0.0684, 0.2607], ["Mg", 0.5134, 0.767, 0.9077], ["O", 0.9104, 0.7478, 0.8521], ["N", 0.3591, 0.8069, 0.4823], ["O", 0.469, 0.1631, 0.6621], ["O", 0.6753, 0.748, 0.7955], ["O", 0.0751, 0.3412, 0.4088], ["O", 0.9872, 0.9741, 0.9497], ["O", 0.0591, 0.4039, 0.9953], ["O", 0.1391, 0.5617, 0.2419], ["Ga", 0.4748, 0.7729, 0.5886], ["Ga", 0.785, 0.4127, 0.7189], ["O", 0.0143, 0.5991, 0.7409], ["Ga", 0.4021, 0.8343, 0.1175], ["Ga", 0.0746, 0.4942, 0.6363], ["O", 0.4002, 0.5754, 0.1162], ["Ga", 0.9958, 0.0402, 0.0903], ["O", 0.8736, 0.4023, 0.8554], ["O", 0.5094, 0.9385, 0.8569], ["O", 0.1376, 0.3733, 0.7189], ["Mg", 0.1388, 0.0765, 0.754], ["O", 0.29, 0.7656, 0.222], ["O", 0.215, 0.0397, 0.5931], ["Mg", 0.3296, 0.599, 0.2606], ["O", 0.2298, 0.5833, 0.6524], ["Mg", 0.6855, 0.4282, 0.9541], ["O", 0.4515, 0.1861, 0.1893]]}, "run_times": ["r²SCAN and HSE06 on the channel's crystal in our DFT code (4 atoms): 11 s on 16 vCPUs (Intel Xeon).", "melt, quench and vibrations of the glass with PET-MAD, 6 runs (130 atoms): 2,520 to 3,074 s each on 4 vCPUs (AMD EPYC).", "r²SCAN relaxation of the glass in our DFT code, 6 runs (130 atoms): 175 to 736 s each on 16 vCPUs (Intel Xeon).", "levels of the glass in our DFT code, once with HSE06 and twice with dielectric-dependent PBE0, 6 runs (130 atoms): 606 to 897 s each on 16 vCPUs (Intel Xeon).", "melt and quench of the insulator on the channel with PET-MAD, 10 runs (311 atoms): 611 to 3,548 s each on 16 vCPUs (AMD EPYC, Intel Xeon).", "r²SCAN relaxation of the stack in our DFT code, 10 runs (401 atoms): 311 to 645 s each on 16 vCPUs (AMD EPYC, Intel Xeon)."]}